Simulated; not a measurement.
{"formula": "PbSe", "space_group": "Fm-3m", "property": "Seebeck coefficient against doping and temperature", "of": {"carriers": "holes"}, "method": {"name": "Boltzmann equation at a constant relaxation time, on HSE06's bands with spin–orbit coupling, as our own script fitted them to its levels and r²SCAN's", "program": "The DFT code and BoltzTraP2 26.3.1", "known_error": "In our tests on five undoped semimetals at 300 K, it had the wrong sign in two, and missed the measured coefficients by 8 to 79 μV/K, while it gave another, Fe₂VAl, a false gap of about 1 eV. In later tests with the DFT code on ScAs and WSi₂, whose bands overlap by over 1 eV, it had the right signs, and missed their small coefficients by up to 7 μV/K. In our tests on 16 doped crystals with gaps under 1 eV in r²SCAN, it missed 66 measured coefficients by 20 μV/K in the median, and nine in ten by under 70."}, "notes": ["BoltzTraP2 interpolated the bands from 132 k-points that symmetry leaves distinct, and misses further points near the edges by about 1 meV.", "The undoped values hang on the gap, and the coefficient above all on the assumption that electrons and holes have the same relaxation time. At 300 K they hold only for a perfect crystal, since a real one's defects can outnumber so few carriers.", "Each mass is that of one parabolic band with as many holes and the same conductivity or Seebeck coefficient. Those are of the holes alone, and count the undoped crystal's own among them.", "While one sign of carrier conducts, the coefficient depends on how the relaxation time changes with energy, and not on its length. The second set of values has scattering in proportion to the density of states, which in doped crystals missed measurements by more, nearly always falling short, and sometimes had the wrong sign.", "Doping only moves the Fermi level in the static crystal's bands, which is crude at 10²¹ per cm³. Phonon drag and polarons are left out, and whether the crystal can be so doped or so heated isn't calculated.", "The remaining notes are on the crystal's structure and ground state.", "Without spin–orbit coupling, the gap in r²SCAN+rVV10 of a compound of Pb, Bi or Po can be far wider than the real one, as it is in PbTe and Bi₂Te₃.", "With spin–orbit coupling a gap in r²SCAN+rVV10 is usually too narrow, so it needn't be nearer the real one than the gap without."], "caution": "Some of these results are doubtful; see the notes after them.", "values": {"net_doping_per_cm3": [1e+18, 1e+19, 1e+20, 1e+21], "seebeck_coefficient_microvolt_per_K": {"300 K": [249, 115, 53, null], "600 K": [74, 200, 119, null], "900 K": [15, 153, 187, 118]}, "seebeck_coefficient_with_scattering_by_density_of_states_microvolt_per_K": {"300 K": [165, 38, -1, null], "600 K": [24, 87, 9, null], "900 K": [-19, 36, 31, 9]}, "conductivity_over_relaxation_time_1e18_per_ohm_m_s": {"300 K": [0.38, 2.9, 16, null], "600 K": [0.84, 2.4, 15, null], "900 K": [2.4, 2.9, 14, 99]}, "undoped_seebeck_coefficient_microvolt_per_K": {"300 K": -6, "600 K": -8, "900 K": -5}, "undoped_seebeck_coefficient_with_scattering_by_density_of_states_microvolt_per_K": {"300 K": -18, "600 K": -20, "900 K": -27}, "undoped_conductivity_over_relaxation_time_1e18_per_ohm_m_s": {"300 K": 0.078, "600 K": 0.81, "900 K": 2.5}, "undoped_carriers_of_each_sign_per_cm3": {"300 K": 9.6e+16, "600 K": 1.5e+18, "900 K": 6.2e+18}, "fermi_level_below_the_valence_band_top_eV": {"300 K": [-0.01, 0.08, 0.25, null], "600 K": [-0.06, 0.04, 0.23, null], "900 K": [-0.08, -0.02, 0.18, 0.48]}, "conductivity_mass_in_electron_masses": {"300 K": [0.075, 0.099, 0.18, null], "600 K": [0.11, 0.12, 0.19, null], "900 K": [0.16, 0.16, 0.2, 0.28]}, "seebeck_mass_in_electron_masses": {"300 K": [0.16, 0.2, 0.39, null], "600 K": [0.23, 0.26, 0.48, null], "900 K": [0.39, 0.41, 0.63, 1.5]}, "highest_power_factor_over_relaxation_time_1e10_W_per_m_K2_s": {"300 K": 33, "600 K": 85, "900 K": 140}, "doping_at_that_power_factor_per_cm3": {"300 K": 9e+20, "600 K": 1e+21, "900 K": 1e+21}, "seebeck_coefficient_at_that_power_factor_microvolt_per_K": {"300 K": 59, "600 K": 92, "900 K": 118}, "with_a_coefficient_of_at_least_100_microvolt_per_K": {"highest_power_factor_over_relaxation_time_1e10_W_per_m_K2_s": {"300 K": 3.8, "600 K": 79}, "doping_at_that_power_factor_per_cm3": {"300 K": 1e+19, "600 K": 7e+20}, "seebeck_coefficient_at_that_power_factor_microvolt_per_K": {"300 K": 101, "600 K": 100}}, "gap_of_these_bands_eV": 0.14}, "structure": {"cell": {"a": 6.14}, "sites": [["Pb", "4a", 0, 0, 0], ["Se", "4b", 0.5, 0.5, 0.5]], "relaxed_in": "r²SCAN+rVV10", "starting_structure": "a calculated one from the Materials Project"}, "ground_state": {"method": "r²SCAN+rVV10", "program": "dft", "energy_above_hull_meV_per_atom": 0, "magnetic_order": "none"}, "notes_on_the_results": {"notes": ["The bands are r²SCAN's, corrected by a fit to HSE06's own levels at 58 k-points. Near the edges the fit misses a point that is left out of it by about 3 meV, on average.", "The bands have a gap of 0.14 eV, against a gap of 0.05 eV in r²SCAN with spin–orbit coupling. A narrow gap or an overlap can change much with the method, and these results with it.", "Within 0.3 eV of their top, the valence bands have maxima at L (4 valleys). Valleys with a barrier of under 15 meV between them count as one.", "The undoped crystal's own electrons and holes change the coefficient by 10 μV/K or more up to 10¹⁹ per cm³ at 600 K and up to 10¹⁹ at 900 K, and the second set's often at heavier doping and lower temperature too. Those values hang on the gap, and on giving electrons and holes the same relaxation time.", "A null Seebeck coefficient at one doping is where the Fermi level would lie over 0.5 eV beyond the gap, which wasn't calculated.", "The highest power factor is sought among the dopings of 10¹⁷ to 10²¹ per cm³ that give the coefficient the carriers' own sign, and leave the Fermi level within 0.5 eV of the gap. At 300, 600 and 900 K it is still rising at one of those limits. At 300 and 600 K its coefficient is under 100 μV/K in size, so the carriers' own conduction of heat would leave a poor thermoelectric.", "The remaining notes are on the crystal's structure and ground state.", "The crystal's relaxation began in space group Pnma with 8 atoms in the primitive cell, and ended within 0.03 Å of the higher symmetry of space group Fm-3m.", "An estimate puts this formula's other structure higher. It rests on a stored DFT result in the DFT code's r²SCAN+rVV10."]}, "run_times": {"this_property": ["r²SCAN single point, 2 runs (2 atoms): 3 s (6×6×6 k-mesh) and 4 s (9×9×9 k-mesh) on 4 vCPUs (AMD EPYC).", "r²SCAN single point with band energies, 2 runs (2 atoms, 7×7×7 k-mesh): 3 s (bands at 73 k-points) and 3 s (bands at 3 k-points) on 4 vCPUs (AMD EPYC).", "r²SCAN+SOC single point with band energies, 5 runs (2 atoms, 7×7×7 k-mesh): from 4 s (bands at 10 k-points) to 10 s (bands at 35 k-points) on 4 vCPUs (AMD EPYC), summing to 33 s.", "Gaussian-process model of a hybrid's correction to the bands, 3 runs: 1 s each on 4 vCPUs (Intel Xeon), summing to 3 s.", "HSE06+SOC single point with band energies, 2 runs (2 atoms, 5×5×5 k-mesh, light settings): 25 s (bands at 20 k-points) and 27 s (bands at 28 k-points) on 16 vCPUs (AMD EPYC).", "BoltzTraP2, band interpolation and Boltzmann transport (2 atoms, 2 bands, 132 irreducible k-points): 12 s on 4 vCPUs (Intel Xeon).", "BoltzTraP2, band interpolation and search for valleys (2 atoms, 2 bands, 132 irreducible k-points): 15 s on 4 vCPUs (Intel Xeon).", "Together these used 19 vCPU-minutes."]}}